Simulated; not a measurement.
{"property": "XPS core-level shifts at a defect", "host": "wurtzite GaN", "formula": "GaN", "space_group": "P6_3mc", "defect": "Be on a site of Ga next to an interstitial Be", "symbol": "Be_Ga–Be_i(+1)", "charge": 1, "series": ["Core-level shifts of Be in wurtzite GaN", "Core-level shifts of the host's atoms around a guest on a site of Ga next to an interstitial Be in wurtzite GaN"], "method": "Every value is calculated by DFT, and not measured, in the plane-wave PAW program VASP 6.6.1. The cell has 156 sites, on a lattice from r²SCAN in our DFT code, with one mean-value k-point, a cutoff of 410 eV, a finer grid for the density than usual and the PAW files Be_GW, Ga_d_GW and N. The start is the lowest state of this charge in an earlier search of many sites, shapes and spins, in r²SCAN and HSE06. Its relaxation is in the meta-GGA r²SCAN, as a closed shell. That state's bonds, charges and core levels are used to choose at most three atoms, within 5.5 Å of the defect. On that structure, r²SCAN, the screened hybrid HSE06 and the GGA PBEsol give each one's binding energy as the difference of two total energies (ΔSCF), without and with a whole core hole. Its electron leaves the cell, the valence electrons relax, and the atoms and the other core electrons are held. The hole has no spin, and there is no spin–orbit coupling. Such an energy holds a constant of the PAW file, so only its shift is given, from a reference in the same supercell. Our own code aligns each cell with the perfect one by its far atoms' core levels, and takes out the potential of a charged defect's images, as Kumagai and Oba's point charges (Phys. Rev. B 89, 195205) in the crystal's calculated static permittivity. Bader charges are from critic2, with the smooth valence density summed in the whole density's basins, so they can differ from all-electron ones. The warm-ups start from neutral atoms' density, which in a charged cell draws a harmless warning from VASP's mixer (BRMIX).", "definitions": "A positive shift is to a higher binding energy. It's that between two peaks of one sample, with one Fermi level, in the limit of few defects. A defect that moves the Fermi level also moves all the peaks together, which isn't counted. A charged defect's own potential is counted, with no screening by free carriers or by a nearby defect of the other sign. The initial-state part is from the Kohn–Sham core level in the ground state, and the screening part is the rest, which is negative where the electrons screen the hole better than at the reference. The final state is the one that an SCF with a closed shell reached, and there are no satellites, widths or intensities. Few atoms lie beside a dilute defect, so a shift doesn't show that its peak could be seen. A small v is a vacancy.", "lab_check": "This method missed its lab check, whose mark was a mean miss of 25%. On 36 shifts of a host's atom with one or two known bonds changed, r²SCAN's mean miss was 0.63 eV, or 56% of the measured shifts' mean size (59% in HSE06 and 52% in PBEsol). Of the 34 that were measured at 0.3 eV or more, it gave 33 the right sign and 1 almost no shift, but it gave the smaller shift of Si–H in silicon the wrong sign. All are lines of O, C, Si, Ge or As, so no metal's line was checked, and none was measured at a lone defect in a bulk crystal. They are of the same bond at a surface, at an interface or in a film, where its strain, screening and charge differ. Our shift was too large in 13 of the 14 where our defect was charged (mostly O–H), and too small in 15 of the 22 where it was neutral. On 6 shifts between two forms of a guest, mostly in heavily doped or implanted samples, r²SCAN's mean miss was 2.55 eV (89%), with every sign right. Most of that miss is from two shifts in SiO₂ between forms of opposite charge, which it made about 2.5 times too large.", "known_error": "In our tests in r²SCAN, a cell about twice as large moved 35 shifts at 16 charged defects by a mean 0.02 eV (1.5% of their mean size) and at most 0.08, and 12 shifts at 6 neutral ones by a mean 0.04 eV (6%) and at most 0.15, at a deep defect in silicon. A cutoff of 600 eV with harder PAW files for the light elements moved 20 shifts by a mean 0.01 eV (0.7%). Like atoms' core levels in the perfect cells differ by up to 0.04 eV, and mostly by under 0.01, so a shift of under 0.1 eV means little. Searching 61 defects again, with three times the random moves, found a lower state at 7 of their 183 stable charges (4%).", "notes": ["For Be 1s, r²SCAN's initial-state shifts are rough, and so are its screening parts. The whole shifts aren't affected."], "lines": [{"line": "Be 1s", "atom": "Be1", "which": "the defect's own Be", "neighbours_in_r²SCAN": "4 N at 1.67 to 1.86 Å, 1 Be at 1.90 Å and 3 Ga at 2.31 to 2.41 Å", "Bader_charge_in_r²SCAN_e": 1.69, "against": "the line of Be_Ga(-1) in the same crystal", "shift_eV": {"r²SCAN": 1.82, "HSE06": 1.87, "PBEsol": 1.78}, "agreement_between_methods": "The three methods agree on the sign. They span 0.09 eV, or 5% of their mean size.", "alignment_and_images_included_in_r²SCAN_eV": 0.7, "reference_sites_in_r²SCAN": [{"neighbours": "4 N at 1.82 to 1.83 Å", "Bader_charge_e": 1.71}]}, {"line": "Be 1s", "atom": "Be2", "which": "the defect's own Be", "neighbours_in_r²SCAN": "3 N at 1.59 to 1.77 Å and 1 Be at 1.90 Å", "Bader_charge_in_r²SCAN_e": 1.68, "against": "the line of Be_Ga(-1) in the same crystal", "shift_eV": {"r²SCAN": 1.52, "HSE06": 1.6, "PBEsol": 1.49}, "agreement_between_methods": "The three methods agree on the sign. They span 0.11 eV, or 7% of their mean size.", "alignment_and_images_included_in_r²SCAN_eV": 0.7, "reference_sites_in_r²SCAN": [{"neighbours": "4 N at 1.82 to 1.83 Å", "Bader_charge_e": 1.71}]}, {"line": "N 1s", "atom": "N6", "which": "the N whose bonds the defect changes most, or one of several such, which is on or near a site of its own, 1.8 Å from the nearest part of the defect", "neighbours_in_r²SCAN": "2 Be at 1.77 to 1.85 Å and 3 Ga at 2.01 to 2.05 Å", "Bader_charge_in_r²SCAN_e": -1.92, "against": "the line of N in the perfect crystal", "shift_eV": {"r²SCAN": 0.74, "HSE06": 0.77, "PBEsol": 0.71}, "agreement_between_methods": "The three methods agree on the sign. They span 0.06 eV, or 8% of their mean size.", "parts_in_r²SCAN_eV": {"initial_state": 0.74, "screening": 0.0}, "alignment_and_images_included_in_r²SCAN_eV": 0.3, "reference_sites_in_r²SCAN": [{"neighbours": "4 Ga at 1.95 Å", "Bader_charge_e": -1.61}]}], "structure_in_r²SCAN": {"shape": "One Be lies between the sites, with 4 N at 1.67 to 1.86 Å, 1 Be at 1.90 Å and 3 Ga at 2.31 to 2.41 Å. One Be lies 0.67 Å from a 4-fold site of Ga, with 3 N at 1.59 to 1.77 Å and 1 Be at 1.90 Å. Those two atoms are 1.90 Å apart.", "largest_force_eV_per_Å": 0.02, "triplet_above_the_closed_shell_at_this_structure_and_k_point_eV": 3.13, "nearest_and_most_shifted_atoms": {"columns": "atom, x, y and z (Å from the defect's middle), Bader charge (e), and initial-state shift (eV; Be 1s, Ga 2p and N 1s) from its own site in the perfect crystal, or for one of the defect's own atoms from its reference", "rows": ["N3 0.003 0.069 2.416 -1.85 -0.07", "N4 -0.001 1.926 -0.340 -1.81 +0.09", "N5 1.378 -0.672 -0.170 -1.92 +0.74", "N6 -1.377 -0.671 -0.169 -1.92 +0.74", "N7 -0.001 0.184 -2.665 -1.81 +0.89", "Ga8 -0.003 2.181 -2.285 +1.59 +0.61", "Ga9 -1.652 -0.822 -2.196 +1.60 +0.85", "Ga10 1.650 -0.820 -2.197 +1.59 +0.85", "Ga11 -1.608 -0.792 3.059 +1.61 +0.24", "Ga12 1.612 -0.793 3.062 +1.61 +0.24", "Ga13 1.571 -2.610 0.415 +1.60 +0.57", "Ga14 -1.567 -2.611 0.413 +1.60 +0.57", "Ga15 0.002 1.934 2.986 +1.63 +0.25", "N16 -1.591 -2.614 2.362 -1.61 +0.32", "Ga17 -0.002 0.157 -4.738 +1.62 +0.68"]}, "references": {"Be_Ga(-1)": "One Be lies on a 4-fold site of Ga, with 4 N at 1.82 to 1.83 Å."}, "primitive_cell_Å": ["3.1839 0.0000 0.0000", "-1.5920 2.7574 0.0000", "0.0000 0.0000 5.1846"], "supercell_matrix": [[3, -1, 1], [-2, -3, 2], [1, -2, -2]], "nearest_image_Å": 12.6}, "run_times": ["r²SCAN relaxation in VASP, with core levels and a triplet's single point, 2 runs (156 to 157 atoms): 761 to 1,068 s each on 16 vCPUs (AMD EPYC).", "r²SCAN relaxation of the perfect cell in VASP, with core levels (156 atoms): 701 s on 16 vCPUs (AMD EPYC).", "r²SCAN single point in VASP, and its Bader charges in critic2, 3 runs (156 to 157 atoms): 556 to 963 s each on 16 vCPUs (AMD EPYC, Intel Xeon).", "r²SCAN single points without a core hole and with each, in VASP, from a semilocal warm-up, 3 runs (156 to 157 atoms): 855 to 1,744 s each on 16 vCPUs (AMD EPYC, Intel Xeon).", "HSE06 single point without a core hole, in VASP, from a semilocal warm-up, 3 runs (156 to 157 atoms): 2,185 to 3,015 s each on 16 vCPUs (AMD EPYC, Intel Xeon).", "HSE06 single point with a core hole, in VASP, from a semilocal warm-up, 5 runs (156 to 157 atoms): 1,786 to 4,526 s each on 16 vCPUs (AMD EPYC, Intel Xeon).", "PBEsol single points without a core hole and with each, in VASP, from a semilocal warm-up, 3 runs (156 to 157 atoms): 486 to 938 s each on 16 vCPUs (AMD EPYC, Intel Xeon).", "PBEsol single point without a core hole, in VASP, from a semilocal warm-up (156 atoms): 181 s on 16 vCPUs (Intel Xeon)."]}